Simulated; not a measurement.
{"material": "amorphous Zn₀.₉Ta₀.₁O₁.₁₅ on 4H-SiC", "family": "amorphous insulators on GaN and silicon carbide", "design": {"channel": "4H-SiC", "host": "Zn", "guest": "Ta", "share": 0.1, "nitrogen": 0}, "what": "one cell of amorphous Zn₀.₉Ta₀.₁O₁.₁₅", "formula": "Ta6Zn55O70", "method": "Quenched from the melt with the learned potential PET-MAD, which also gave the vibrations, and relaxed with its cell in r²SCAN (our DFT code). The gap with vibrations is from one snapshot, so its difference from the gap at rest is noisy. A gap is at Γ. It passes over one filled level for every 20 anions, and up to as many empty ones that are spread over fewer than ten atoms. The optical permittivity is from r²SCAN in VASP.", "check_against_measurements": {"summary": "Barriers for holes were compared with 18 photoemission values from three groups, mostly of simple oxides on GaN. A change of insulator within one group's values was 0.63 eV off, against 1.03 eV for predicting no change, but among the metal oxides alone it was hardly better than predicting no change. Barriers for electrons failed the same check (1.6 eV off, no better than no change), and oxynitrides, the interface's own dipole and the other properties are unchecked.", "properties": {"barrier for holes": {"bar": "missed, with an error in a change of 0.63 eV, where 0.5 was allowed and predicting no change gives 1.03", "least_change_taken_as_resolved": "0.65 eV"}}, "failed": {"barrier for electrons": "an error in a change of 1.63 eV, against a bar of 0.50 and 1.60 for predicting no change"}}, "known_limit": "Against 12 measured cases on GaN and SiC, ten of this method's conduction edges were within about 0.8 eV, as often high as low. MgO's was about 3 eV too low, and that of an oxide of Al and Ti 1.5 eV too high. So a change in the barrier for electrons between insulators was no better than predicting none.", "caveats": ["By our own rule, a cell is partly crystallised if its cations' strongest Bragg peak is over half a perfect crystal's. Glassy ones have 0.15 to 0.4 of it, and some lie between.", "The hybrid's gaps of these glasses can miss those of real films by about 2 eV either way. Silica's is 9.9 eV against a measured 8.9 (Afanas'ev and Stesmans, 2000), and MgO's barriers on GaN are 2.3 eV for holes and 0.1 for electrons, against a measured 1.2 and 2.8 (Supardan and colleagues, 2019)."], "quench_ps": 15.3, "partly_crystallised": false, "density_g_cm3": 5.871, "optical_permittivity_zz": 4.105, "gap_ev": {"r2scan": 1.896, "hse06": 3.117, "dielectric_dependent_pbe0": 3.781, "dielectric_dependent_pbe0_with_vibrations": 3.614}, "cations": {"Ta": {"anions_around": 5.667, "median_bond_angstrom": 1.961}, "Zn": {"anions_around": 4.018, "median_bond_angstrom": 1.99}}, "largest_force_left_ev_angstrom": 0.061, "structure_from_learned_potential": {"lattice_angstrom": [[11.816, 0.0, 0.0], [0.0, 11.816, 0.0], [0.0, 0.0, 11.816]], "sites_fractional": [["O", 0.9534, 0.9675, 0.3345], ["O", 0.1546, 0.8017, 0.1188], ["O", 0.8148, 0.3077, 0.9985], ["Zn", 0.3474, 0.5123, 0.0636], ["Zn", 0.1532, 0.3459, 0.6916], ["Zn", 0.7052, 0.2422, 0.8628], ["O", 0.7826, 0.1754, 0.2719], ["O", 0.3374, 0.2553, 0.8576], ["Zn", 0.1397, 0.1236, 0.1293], ["O", 0.3551, 0.6641, 0.1279], ["Ta", 0.8473, 0.8361, 0.3981], ["Zn", 0.8627, 0.9653, 0.6432], ["O", 0.5715, 0.316, 0.9298], ["Ta", 0.131, 0.5434, 0.3845], ["Zn", 0.9343, 0.8257, 0.8152], ["O", 0.6771, 0.3926, 0.4806], ["Zn", 0.9418, 0.2816, 0.1157], ["Zn", 0.1676, 0.6975, 0.9706], ["O", 0.7366, 0.029, 0.1026], ["Zn", 0.3643, 0.0372, 0.3018], ["Zn", 0.3116, 0.9468, 0.0031], ["Zn", 0.066, 0.9167, 0.0156], ["O", 0.078, 0.2901, 0.8292], ["Zn", 0.1006, 0.4013, 0.9564], ["O", 0.5199, 0.9974, 0.2783], ["O", 0.6376, 0.7108, 0.7362], ["Zn", 0.953, 0.6787, 0.577], ["O", 0.6888, 0.4566, 0.101], ["O", 0.3722, 0.0708, 0.4808], ["O", 0.3613, 0.7472, 0.3657], ["O", 0.5512, 0.4559, 0.723], ["O", 0.974, 0.1285, 0.1605], ["O", 0.8255, 0.5648, 0.5793], ["O", 0.916, 0.6874, 0.737], ["O", 0.1957, 0.5314, 0.9869], ["Zn", 0.574, 0.4809, 0.8943], ["O", 0.9303, 0.4435, 0.1422], ["Zn", 0.6552, 0.7401, 0.9081], ["Zn", 0.2875, 0.5228, 0.8422], ["Zn", 0.8921, 0.559, 0.256], ["Zn", 0.4594, 0.3438, 0.2325], ["O", 0.1755, 0.275, 0.5434], ["Ta", 0.6274, 0.5938, 0.1813], ["Zn", 0.5491, 0.7547, 0.3917], ["O", 0.7356, 0.5712, 0.3011], ["O", 0.7248, 0.7589, 0.4668], ["O", 0.3032, 0.8003, 0.9156], ["O", 0.0203, 0.4495, 0.6682], ["O", 0.5139, 0.5043, 0.2489], ["Zn", 0.4298, 0.3395, 0.7463], ["O", 0.7917, 0.8331, 0.9108], ["Zn", 0.9289, 0.3479, 0.7771], ["Zn", 0.1835, 0.8043, 0.4876], ["O", 0.9185, 0.7292, 0.3061], ["Zn", 0.6138, 0.0835, 0.6874], ["Zn", 0.4852, 0.1966, 0.4981], ["O", 0.3567, 0.8972, 0.1631], ["O", 0.4737, 0.9916, 0.728], ["Zn", 0.5372, 0.8866, 0.1553], ["O", 0.7829, 0.3022, 0.7356], ["O", 0.291, 0.4327, 0.7069], ["Zn", 0.6143, 0.985, 0.4304], ["O", 0.3726, 0.6741, 0.6487], ["O", 0.9322, 0.9049, 0.1209], ["Zn", 0.7717, 0.6022, 0.7343], ["O", 0.9309, 0.8445, 0.5341], ["O", 0.4262, 0.557, 0.9181], ["O", 0.5274, 0.8674, 0.5096], ["Zn", 0.6583, 0.3542, 0.6418], ["Zn", 0.6154, 0.1305, 0.2565], ["O", 0.9773, 0.9664, 0.7479], ["O", 0.6707, 0.0791, 0.8496], ["Zn", 0.5318, 0.9846, 0.8911], ["Zn", 0.0349, 0.8234, 0.2336], ["O", 0.4298, 0.3228, 0.3977], ["Zn", 0.7454, 0.9798, 0.9533], ["O", 0.747, 0.9425, 0.3245], ["Zn", 0.3991, 0.937, 0.5865], ["Zn", 0.2054, 0.346, 0.176], ["Zn", 0.3818, 0.643, 0.4859], ["Zn", 0.7151, 0.5732, 0.4636], ["Zn", 0.647, 0.8223, 0.6177], ["Zn", 0.2785, 0.349, 0.4448], ["O", 0.9767, 0.5092, 0.3942], ["O", 0.1097, 0.2809, 0.0685], ["O", 0.5434, 0.6014, 0.4873], ["O", 0.1629, 0.6391, 0.2697], ["Zn", 0.0252, 0.5765, 0.7847], ["O", 0.1758, 0.3997, 0.3194], ["O", 0.5335, 0.2282, 0.6544], ["O", 0.1662, 0.0403, 0.9889], ["Ta", 0.2821, 0.768, 0.2236], ["Zn", 0.7542, 0.2514, 0.4245], ["O", 0.2217, 0.0922, 0.729], ["Zn", 0.4335, 0.238, 0.9974], ["Zn", 0.1765, 0.1682, 0.8745], ["O", 0.2193, 0.1025, 0.2688], ["O", 0.4124, 0.0697, 0.9635], ["Zn", 0.2858, 0.7735, 0.7537], ["Zn", 0.4385, 0.7175, 0.9826], ["O", 0.586, 0.7457, 0.2353], ["Zn", 0.9149, 0.4317, 0.5385], ["O", 0.5482, 0.8568, 0.989], ["O", 0.168, 0.8587, 0.3376], ["O", 0.7377, 0.5324, 0.8804], ["O", 0.823, 0.6303, 0.0902], ["O", 0.8987, 0.2791, 0.4913], ["O", 0.543, 0.2299, 0.1537], ["O", 0.1084, 0.658, 0.5162], ["O", 0.3523, 0.3567, 0.1093], ["Zn", 0.8813, 0.7699, 0.0393], ["Ta", 0.8502, 0.0397, 0.2146], ["Ta", 0.8299, 0.4846, 0.0117], ["O", 0.2429, 0.872, 0.6225], ["Zn", 0.5187, 0.6059, 0.6736], ["O", 0.0968, 0.056, 0.5194], ["O", 0.7128, 0.9772, 0.6045], ["Zn", 0.027, 0.1986, 0.5055], ["O", 0.1759, 0.6408, 0.7774], ["O", 0.6243, 0.1483, 0.4296], ["O", 0.2707, 0.5179, 0.4772], ["O", 0.9584, 0.4798, 0.9051], ["O", 0.5924, 0.6444, 0.0297], ["Zn", 0.6641, 0.2964, 0.0746], ["Zn", 0.1186, 0.9756, 0.6735], ["O", 0.0238, 0.7755, 0.9424], ["Zn", 0.3742, 0.1055, 0.7947], ["Zn", 0.2468, 0.1271, 0.5661], ["Zn", 0.5361, 0.449, 0.4187], ["Zn", 0.1134, 0.0166, 0.3613], ["Zn", 0.2266, 0.5725, 0.6328]]}, "structure_after_r2scan": {"lattice_angstrom": [[11.932, -0.05, 0.26], [-0.05, 11.776, -0.026], [0.26, -0.026, 11.685]], "sites_fractional": [["O", 0.9474, 0.9749, 0.3396], ["O", 0.1584, 0.8036, 0.1137], ["O", 0.8154, 0.306, 0.9955], ["Zn", 0.3441, 0.5143, 0.064], ["Zn", 0.1541, 0.3458, 0.692], ["Zn", 0.7016, 0.2423, 0.8584], ["O", 0.778, 0.1774, 0.2662], ["O", 0.3366, 0.2571, 0.8594], ["Zn", 0.1376, 0.1232, 0.1327], ["O", 0.3573, 0.6655, 0.131], ["Ta", 0.8515, 0.8402, 0.4009], ["Zn", 0.8672, 0.9671, 0.6468], ["O", 0.5719, 0.3175, 0.9321], ["Ta", 0.1317, 0.5459, 0.3835], ["Zn", 0.9369, 0.8221, 0.8157], ["O", 0.6789, 0.3909, 0.4787], ["Zn", 0.9396, 0.2805, 0.1141], ["Zn", 0.1647, 0.6963, 0.9685], ["O", 0.7408, 0.0264, 0.0991], ["Zn", 0.3619, 0.0395, 0.2995], ["Zn", 0.3085, 0.9475, 0.0039], ["Zn", 0.0655, 0.917, 0.0115], ["O", 0.0748, 0.2892, 0.8307], ["Zn", 0.0976, 0.4039, 0.9576], ["O", 0.5185, 0.9993, 0.2777], ["O", 0.6382, 0.7104, 0.7392], ["Zn", 0.9528, 0.6783, 0.5737], ["O", 0.6882, 0.4519, 0.1055], ["O", 0.373, 0.0696, 0.4796], ["O", 0.3371, 0.7529, 0.3739], ["O", 0.5528, 0.4576, 0.7242], ["O", 0.9729, 0.1287, 0.161], ["O", 0.8269, 0.5616, 0.5795], ["O", 0.9173, 0.6841, 0.7372], ["O", 0.1953, 0.5311, 0.9898], ["Zn", 0.5731, 0.4833, 0.897], ["O", 0.9263, 0.4431, 0.1403], ["Zn", 0.6565, 0.7401, 0.9105], ["Zn", 0.2877, 0.5237, 0.8409], ["Zn", 0.891, 0.5546, 0.2594], ["Zn", 0.4572, 0.3472, 0.2323], ["O", 0.1759, 0.2741, 0.5424], ["Ta", 0.6296, 0.5932, 0.1802], ["Zn", 0.5774, 0.7503, 0.3971], ["O", 0.734, 0.5742, 0.3016], ["O", 0.7284, 0.7576, 0.4721], ["O", 0.3037, 0.801, 0.9136], ["O", 0.0207, 0.445, 0.6652], ["O", 0.515, 0.5051, 0.2542], ["Zn", 0.4296, 0.3427, 0.7459], ["O", 0.7922, 0.8319, 0.9133], ["Zn", 0.9281, 0.3442, 0.7795], ["Zn", 0.194, 0.8023, 0.4824], ["O", 0.9177, 0.7293, 0.3069], ["Zn", 0.6149, 0.0841, 0.6825], ["Zn", 0.484, 0.1967, 0.5006], ["O", 0.3552, 0.9019, 0.1657], ["O", 0.4746, 0.9909, 0.7262], ["Zn", 0.5343, 0.8857, 0.1563], ["O", 0.7849, 0.302, 0.7305], ["O", 0.2924, 0.4318, 0.704], ["Zn", 0.609, 0.983, 0.4253], ["O", 0.3764, 0.6757, 0.6472], ["O", 0.9327, 0.9034, 0.1246], ["Zn", 0.7718, 0.6026, 0.7349], ["O", 0.9306, 0.8435, 0.5369], ["O", 0.424, 0.5603, 0.9141], ["O", 0.5303, 0.8638, 0.5116], ["Zn", 0.66, 0.3545, 0.6424], ["Zn", 0.6132, 0.1346, 0.2594], ["O", 0.9764, 0.9677, 0.7538], ["O", 0.6681, 0.0785, 0.8475], ["Zn", 0.5293, 0.983, 0.8895], ["Zn", 0.0355, 0.8198, 0.2296], ["O", 0.4325, 0.3227, 0.4014], ["Zn", 0.7453, 0.9816, 0.9456], ["O", 0.7463, 0.9388, 0.3247], ["Zn", 0.399, 0.9363, 0.5858], ["Zn", 0.2038, 0.3439, 0.1754], ["Zn", 0.3909, 0.6475, 0.4796], ["Zn", 0.7195, 0.5674, 0.4663], ["Zn", 0.6476, 0.8264, 0.6228], ["Zn", 0.281, 0.3552, 0.446], ["O", 0.9787, 0.5084, 0.3927], ["O", 0.1108, 0.281, 0.0679], ["O", 0.5469, 0.6001, 0.4888], ["O", 0.1586, 0.6386, 0.2626], ["Zn", 0.0264, 0.5746, 0.7783], ["O", 0.1802, 0.4004, 0.3218], ["O", 0.5334, 0.2282, 0.6565], ["O", 0.1658, 0.0404, 0.9891], ["Ta", 0.2776, 0.771, 0.2234], ["Zn", 0.7565, 0.2481, 0.4236], ["O", 0.2248, 0.0926, 0.7302], ["Zn", 0.4319, 0.2387, 0.9971], ["Zn", 0.1768, 0.173, 0.8775], ["O", 0.2184, 0.1062, 0.2697], ["O", 0.4106, 0.0708, 0.9626], ["Zn", 0.2859, 0.7755, 0.7517], ["Zn", 0.4364, 0.7187, 0.9795], ["O", 0.5865, 0.7463, 0.2349], ["Zn", 0.9161, 0.4276, 0.5391], ["O", 0.5455, 0.8545, 0.9882], ["O", 0.158, 0.8611, 0.3341], ["O", 0.7399, 0.5256, 0.8794], ["O", 0.8134, 0.6295, 0.089], ["O", 0.8999, 0.276, 0.4854], ["O", 0.5398, 0.2281, 0.1563], ["O", 0.1089, 0.6585, 0.5154], ["O", 0.3537, 0.359, 0.1106], ["Zn", 0.8773, 0.7703, 0.0426], ["Ta", 0.8467, 0.0383, 0.213], ["Ta", 0.8279, 0.4826, 0.0098], ["O", 0.2426, 0.8723, 0.6215], ["Zn", 0.5181, 0.6075, 0.6761], ["O", 0.0942, 0.0569, 0.5246], ["O", 0.7199, 0.9774, 0.6073], ["Zn", 0.0288, 0.2014, 0.5069], ["O", 0.1764, 0.639, 0.7776], ["O", 0.6249, 0.1455, 0.4341], ["O", 0.2728, 0.5241, 0.4723], ["O", 0.9601, 0.4804, 0.9046], ["O", 0.5907, 0.637, 0.0275], ["Zn", 0.6631, 0.2923, 0.0738], ["Zn", 0.1199, 0.9763, 0.6779], ["O", 0.0226, 0.774, 0.9437], ["Zn", 0.3745, 0.1064, 0.7934], ["Zn", 0.2448, 0.1268, 0.5639], ["Zn", 0.5401, 0.4466, 0.4195], ["Zn", 0.1083, 0.0176, 0.3632], ["Zn", 0.2337, 0.5737, 0.6303]]}, "run_times": ["r²SCAN and HSE06 on the channel's crystal in our DFT code (8 atoms): 8 s on 16 vCPUs (Intel Xeon).", "melt, quench and vibrations of the glass with PET-MAD, 6 runs (131 atoms): 2,982 to 3,126 s each on 4 vCPUs (AMD EPYC).", "r²SCAN relaxation of the glass in our DFT code, 6 runs (131 atoms): 144 to 1,215 s each on 16 vCPUs (AMD EPYC, Intel Xeon).", "levels of the glass in our DFT code, once with HSE06 and twice with dielectric-dependent PBE0, 6 runs (131 atoms): 438 to 1,562 s each on 16 vCPUs (AMD EPYC, Intel Xeon).", "melt and quench of the insulator on the channel with PET-MAD, 10 runs (303 atoms): 1,312 to 2,355 s each on 16 vCPUs (AMD EPYC).", "r²SCAN relaxation of the stack in our DFT code, 10 runs (399 atoms): 223 to 503 s each on 16 vCPUs (AMD EPYC, Intel Xeon)."]}